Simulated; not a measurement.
{"formula": "SrInIO6", "space_group": "P-31c", "property": "refractive index and optical absorption", "method": {"name": "r²SCAN by independent particles, moved to HSE06's gap, without excitons, local fields, phonons or spin–orbit coupling", "program": "dft", "known_error": "In our tests on 54 crystals with direct gaps over 1.2 eV, it missed the refractive index measured below the gap by 3% on average, while Abbe numbers were about a quarter too high, and absorption near the edge was often only half the measured."}, "notes": ["If p, d or f levels of I form a band edge, spin–orbit coupling mixes them, which can brighten a weak or forbidden transition, though not one that parity forbids.", "The remaining notes are on the crystal's structure and ground state.", "The gap in r²SCAN is typically 20 to 30% too narrow, by our tests."], "structure": {"cell": {"a": 5.412, "c": 10.489}, "sites": [["Sr", "2b", 0, 0, 0], ["In", "2c", "1/3", "2/3", 0.25], ["I", "2d", "2/3", "1/3", 0.25], ["O", "12i", 0.0384, 0.3915, 0.6466]], "relaxed_in": "r²SCAN", "starting_structure": "a calculated one from the Alexandria database"}, "values": {"refractive_index_at_long_wavelengths": 1.79, "electronic_permittivity": 3.19, "refractive_index_at_589_nm": 1.81, "refractive_index_at_589_nm_by_polarisation": {"across c": 1.83, "along c": 1.78}, "birefringence_at_long_wavelengths": 0.044, "birefringence_at_589_nm": 0.046, "abbe_number": 43, "onset_of_direct_absorption_at_1_per_μm_eV": 4.89, "onset_above_band_gap_eV": 0.71, "onset_of_direct_absorption_at_10_per_μm_eV": 5.39, "direct_absorption_at_589_nm_per_μm": 0, "efficiency_of_an_ideal_solar_cell_0.5_μm_thick_by_direct_absorption_percent": 0.0}, "ground_state": {"method": "r²SCAN", "program": "dft", "energy_above_hull_meV_per_atom": 0, "magnetic_order": "none"}, "notes_on_the_results": {"notes": ["Every transition is moved up by 1.14 eV, which makes the least direct gap 4.25 eV, as in HSE06. The band gap in HSE06 is 4.18 eV, and without phonons nothing is absorbed between the two.", "The transition across r²SCAN's least direct gap, at Γ, is weak: its Kane energy 2|p|²/m is 0.05 eV, as a mean over polarisations (0.08 across c and 0.00 along c). That is summed over the 2 transitions within about 0.03 eV of the lowest. The first transition at that point whose mean Kane energy is 1 eV or more lies 0.92 eV higher.", "Direct absorption that is under 1 per μm, but can still matter in a thick piece, begins at the least direct gap of 4.25 eV.", "The polarisations' onsets lie close together: their spread, from where one reaches 1 per μm to where all do, is 0.02 eV.", "Up to 11 eV, the mean ε₂, smoothed by 0.1 eV, has peaks of 1.9 at 6.4 eV, 1.3 at 8.0 eV, 2.9 at 8.9 eV and 8.2 at 10.8 eV.", "The onsets share the error of HSE06's gap. In our tests on crystals other than halides to which it gave 4 to 6 eV, HSE06 missed 14 measured band gaps by 0.4 eV on average, nearly always too narrow, and 28 edges of absorption by as much, either way."]}, "run_times": {"this_property": ["HSE06 single point with band energies (18 atoms, 32 k-points, bands at 1 k-point): 12 s on 16 vCPUs (AMD EPYC).", "r²SCAN single point with independent-particle optics (18 atoms, 75 k-points, 143 bands, k·p interpolation between the k-points): 52 s on 4 vCPUs (AMD EPYC).", "r²SCAN single point with independent-particle optics (18 atoms, 75 k-points, 1 k-point for the optics, 40 empty bands): 18 s on 4 vCPUs (Intel Xeon).", "Together these used 7.9 vCPU-minutes."]}}